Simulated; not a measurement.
{"formula": "Sc5Zn3", "space_group": "P4/mmm", "property": "electric field gradients and quadrupole couplings", "method": {"name": "r²SCAN", "program": "dft", "known_error": "In our tests on 74 crystals, none a known magnet or with a U, 83 quadrupole couplings lay typically 10% from the measured ones, but small ones can be far off, and in four salts with nearly degenerate d orbitals Fe's Mössbauer splittings were mostly 1.6 to 3 times too large."}, "notes": ["The gradients are for atoms at rest. Vzz is the tensor's principal value of largest size. A coupling is the size of eQVzz/h, for the isotope's tabulated quadrupole moment Q (Stone, IAEA, INDC(NDS)-0833, 2021). A site's number counts its element's sites in the structure's order.", "The gradients are those of the magnetic state, whose order, uneven filling of the orbitals or slight distortion can give a site a gradient or an asymmetry that the structure's symmetry forbids. Where it makes a site's atoms differ, the largest is given. An NQR line leaves out the hyperfine field of that order, which would split it.", "The remaining notes are on the crystal's structure and ground state.", "r²SCAN can give a metal moments that are too large, or that the real one lacks, and can choose the wrong order."], "caution": "Some of these results are doubtful; see the notes after them.", "structure": {"cell": {"a": 3.335, "c": 14.536}, "sites": [["Sc", "1a", 0, 0, 0], ["Sc", "2g", 0, 0, 0.2301], ["Sc", "2h", 0.5, 0.5, 0.3839], ["Zn", "1b", 0, 0, 0.5], ["Zn", "2h", 0.5, 0.5, 0.1163]], "relaxed_in": "r²SCAN", "starting_structure": "a calculated one from the Alexandria database"}, "values": {"sites": {"Sc1": {"Vzz_1e21_V_per_m2": -0.25, "asymmetry": 0.0, "Vzz_axis": "along c", "isotope": "45Sc", "quadrupole_coupling_size_MHz": 1.32, "highest_NQR_line_MHz": 0.282}, "Sc2": {"Vzz_1e21_V_per_m2": 0.19, "asymmetry": 0.0, "Vzz_axis": "along c", "isotope": "45Sc", "quadrupole_coupling_size_MHz": 1.02, "highest_NQR_line_MHz": 0.219}, "Sc3": {"Vzz_1e21_V_per_m2": 0.47, "asymmetry": 0.0, "Vzz_axis": "along c", "isotope": "45Sc", "quadrupole_coupling_size_MHz": 2.49, "highest_NQR_line_MHz": 0.534}, "Zn1": {"Vzz_1e21_V_per_m2": -1.45, "asymmetry": 0.0, "isotope": "67Zn", "quadrupole_coupling_size_MHz": 4.29, "highest_NQR_line_MHz": 1.29}, "Zn2": {"Vzz_1e21_V_per_m2": -0.92, "asymmetry": 0.0, "isotope": "67Zn", "quadrupole_coupling_size_MHz": 2.72, "highest_NQR_line_MHz": 0.817}}}, "ground_state": {"method": "r²SCAN", "program": "dft", "energy_above_hull_meV_per_atom": 35, "magnetic_order": "antiferromagnetic"}, "notes_on_the_results": {"notes": ["At Sc1, a coarser mesh of k-points changes the gradient by 10%.", "At Sc2, a coarser mesh of k-points changes the gradient by 6%.", "At Zn1 and Zn2, a coarser mesh of k-points may change the gradient by up to a quarter, or by 0.04 × 10²¹ V/m² where it is small."]}, "run_times": {"this_property": ["r²SCAN single point with electric field gradients, 2 runs (16 atoms, spin-polarised): 31 s (288 k-points) and 61 s (784 k-points) on 16 vCPUs (AMD EPYC)."]}}